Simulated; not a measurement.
{"formula": "V6MnFe5", "space_group": "Immm", "property": "orbital make-up of the electronic states", "method": {"name": "r²SCAN, with Löwdin's projections of the states", "program": "our DFT code", "known_error": "In our tests on 61 crystals, our DFT code and VASP agreed within 0.05 eV on a centre and 1 point on a share nine times in ten, but another choice of orbitals often changes a share by 10 to 60% of itself, and typically moves a centre by 0.1 eV, or by 0.3 for an early metal's d and 0.7 for a metal's p."}, "notes": ["Our DFT code projects the states on free atoms' orbitals, made orthogonal by Löwdin's method, and our own script averages over energy, so counts and shares are approximate.", "A shell's centre is the mean energy of the middle 80% of its filled states, over all its element's atoms, and its marks are the means around their 10% and 90% points. Its count includes its share of the bonds, so a formally empty shell has one too.", "Energies are from the Fermi level, and states are counted down to −12 eV, or −17 for V 3d. A shell may have gaps between its marks, so its centre is a mean and needn't be a level. Weight in a distant band can pull a mark far out, and the centre too.", "Densities of states are of both spins, and are converged to about 5%, except beside narrow peaks and in dips. Those at the Fermi level are averaged over about 0.1 eV, so beside a steep edge they take in its tail.", "The rest of the states lies in shells that aren't named, such as most elements' outer s, or in no orbital, as between the atoms. Most metals' empty p shells aren't projected on, so their neighbours' counts and shares take in part of that weight.", "The remaining notes are on the crystal's structure and ground state.", "r²SCAN puts the magnetic metals Cr, Fe and Co too low in energy beside many of their compounds, so one that has been made can seem unstable, most of all where that element is among its competing phases.", "r²SCAN can give a metal moments that are too large, or that the real one lacks, and can choose the wrong order.", "r²SCAN's large moments on V made several metals' volumes over 5% too large in our tests."], "structure": {"cell": {"a": 4.178, "b": 5.909, "c": 12.533}, "sites": [["V", "4g", 0, 0.2516, 0], ["V", "8l", 0, 0.2492, 0.3326], ["Mn", "2b", 0, 0.5, 0.5], ["Fe", "2c", 0.5, 0.5, 0], ["Fe", "4i", 0, 0, 0.166], ["Fe", "4j", 0.5, 0, 0.3332]], "relaxed_in": "r²SCAN", "starting_structure": "a calculated one from the Alexandria database"}, "values": {"filled_shells": {"V 3d": {"electrons_per_atom": 3.9, "centre_eV": -2.34, "lower_mark_eV": -4.3, "upper_mark_eV": -0.7}, "Mn 3d": {"electrons_per_atom": 5.8, "centre_eV": -2.77, "lower_mark_eV": -4.2, "upper_mark_eV": -1.2}, "Fe 3d": {"electrons_per_atom": 6.7, "centre_eV": -3.22, "lower_mark_eV": -4.6, "upper_mark_eV": -1.4}}, "states_at_the_fermi_level_per_eV_per_atom": 0.64, "mean_states_per_eV_per_atom_in_ranges_from_the_fermi_level": {"−1.5 to 0 eV": 0.76, "−0.3 to 0 eV": 0.58, "0 to 0.3 eV": 0.89, "0 to 1.5 eV": 1.42}, "shares_at_the_fermi_level_percent": {"V 3d": 53, "Fe 3d": 28, "Mn 3d": 4, "the rest": 15}, "states_at_the_fermi_level_per_eV_per_atom_of_its_element": {"V 3d": 0.68, "Mn 3d": 0.29, "Fe 3d": 0.44}}, "ground_state": {"method": "r²SCAN", "program": "our DFT code", "energy_above_hull_meV_per_atom": 43, "magnetic_order": "ferrimagnetic"}, "notes_on_the_results": {"notes": ["Within 1.5 eV of the Fermi level the density of states, per eV and atom and averaged over about 0.1 eV, is highest (1.95) at the upper end of that range. Within 1.5 eV of the Fermi level it is lowest (0.50) at −0.50 eV."]}, "run_times": {"this_property": ["Our DFT code, r²SCAN single point with density of states (12 atoms, 9×9×9 k-mesh, 17×17×17 k-mesh for the density of states, spin-polarised): 2.6 min on 16 vCPUs (AMD EPYC)."]}}